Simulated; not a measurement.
{"film": "amorphous GeS₂", "guest": "Sn", "method": "Plane-wave PAW DFT in our DFT code, at Γ, in fixed periodic cells with one added atom of the guest. Many starts were proposed by a learned potential, and r²SCAN found every structure here, with a cutoff of 330 eV, coarse grids and a held total spin. Energies are single points at those structures, with a free spin and the program's search for lower electronic states, in r²SCAN, r²SCAN+rVV10 and PBEsol at 570 eV, and in HSE06 and DD-PBE0 at 510 eV. (The cutoffs are smooth, and the program's warnings quote their upper ends, 10% higher.) Another method may prefer another site, spin or path than r²SCAN's. DD-PBE0 is PBE0 with 1/ε∞ of exact exchange, here 0.23. A full shell with a wide gap was tested for a magnetic state only in r²SCAN. There is no spin–orbit coupling, and no thermal or zero-point term. A cell's highest filled and lowest empty Kohn–Sham levels are given where they lie at the guest, shifted for its images, which can put them outside the gap.", "cells": "The film is modelled by 6 periodic cells, with no surface, which were chosen from 10 for a low energy and a wide gap. First a learned NEP potential quenched them from the melt at a median rate of about 0.5 K/ps under 0.3 GPa, and the learned PET-MAD-S 1.6 annealed those. r²SCAN, in an earlier build of our DFT code, then aged each by keeping whichever of over 100 local disturbances lowered it, and r²SCAN+rVV10 relaxed it to zero stress. This record uses 2 of them. ", "check_against_measurements": "We found no measured energy of solution or charge level to check these against. In As₂Se₃, cells with Cu, Ag or Au are stablest at −1 at mid-gap, while tracers of all three drift as about +1 in the real glass. In HSE06, +1 lies under 0.1 eV higher (4% of the gap or less). The guest's Bader charge is nearly the same at both, so the glass holds the two further electrons. Ten ions' bonds in silica, two silicate glasses and As₂Se₃ were a mean of 3.7% from those in X-ray absorption, and mostly too long, which missed our mark of 3%. The measured ions have compensating charges nearby, which these lack, and six are in a glass of another composition.", "known_errors": "Cells scatter by a median 0.14 eV, and in 10 trials another seed's first search moved the stablest energy by a mean of 0.15 eV (each about 6% of a typical one), and at worst by 0.65 eV. In cells four times as large, 9 energies at charge +1 moved by a mean of 0.02 eV (about 1%), 16 at +2 by 0.10 eV (2%), and 10 at higher charges by 0.25 eV (5%), and at worst by 0.53 eV. About a tenth of charged sites have a potential that is centred away from the guest, and can be further off. VASP's r²SCAN, at the same structures, differed from 21 energies of solution by a mean of 0.04 eV (1.5%). A search twice as hard found a site over 0.1 eV lower for 16 of 81 charges, and ended that much higher for 3. Real films have rarer and deeper sites, and other defects, than a few small cells do, and their density may differ.", "film_alone": {"atoms_in_a_cell": {"Ge": 34, "S": 68}, "density_g_per_cm3": 2.77, "r²SCAN_permittivity_at_Γ_as_a_median_of_three_cells": {"static": 6.29, "optical": 4.33}, "flaws_summed_over_these_cells": {"Ge with 2 bonds": 3, "Ge with 3 bonds": 2}}, "definitions": "An energy of solution is that of moving one atom from its own crystal (white (β) Sn, relaxed in each semilocal method on a dense mesh), or from the vacuum, to the lowest site found in a cell. Any electrons go to or from the middle of that method's gap. A real contact sets another Fermi level, and each eV higher adds the charge × 1 eV, so a negative energy needn't mean that the metal dissolves. A charge is the whole cell's, and needn't be the guest's oxidation state. Its images are corrected by Kumagai and Oba's scheme. Charges from 0 to +4 were tried. A learned potential relaxed over 100 starts in a cell, in its voids and its bonds, and at each charge r²SCAN relaxed the lowest few and some others. The guest replaces no atom, so a slow reaction with the film could end lower. A charge has values only if r²SCAN leaves no loose electron, hole or spin in the film in at least half of the cells, though the film's own bonds may take up or give a pair of electrons. A level under 0 or over the gap lies in a band. Two of the film's atoms count as bonded up to 0.33 Å over their covalent radii's sum, unless both are Si, Ge, B or P and they share two or more N, O or C neighbours. A bond is listed as broken or made only if their distance also changes by over 0.5 Å, and a metal's contacts with metals, Si or Ge aren't listed.", "stablest_charge_at_mid-gap": {"r²SCAN": "0", "r²SCAN+rVV10": "0", "PBEsol": "0", "HSE06": "0", "DD-PBE0": "0"}, "its_mean_energy_of_solution_eV": {"from_its_crystal": {"r²SCAN": -0.89, "r²SCAN+rVV10": -1.01, "PBEsol": -0.97}, "from_the_free_atom": {"r²SCAN": -4.02, "r²SCAN+rVV10": -4.4, "PBEsol": -4.54, "HSE06": -3.82, "DD-PBE0": -3.83}}, "references'_moments_μB": {"the_free_atom": 2.0}, "methods_agree_on": {"the_stablest_charge": true, "the_sign_from_its_crystal": true, "the_sign_from_the_free_atom": true}, "by_charge": {"0": {"mean_from_its_crystal_eV": {"r²SCAN": -0.89, "r²SCAN+rVV10": -1.01, "PBEsol": -0.97}, "mean_from_the_free_atom_eV": {"r²SCAN": -4.02, "r²SCAN+rVV10": -4.4, "PBEsol": -4.54, "HSE06": -3.82, "DD-PBE0": -3.83}, "r²SCAN_lowest_sites": {"cell 1": {"from_its_crystal_eV": -0.64, "film's_bonds_changed": {"broken": {"Ge–S": 1}}, "neighbours_Å": "S 2.67, Ge 2.77, S 3.00", "guest's_Bader_charge_e": 0.95, "cell's_moment_μB": 0, "atoms_within_3.6_Å_of_the_guest_xyz": "S 2.26 -1.16 -0.81; Ge -0.15 -2.59 0.99; S -0.81 -1.47 -2.49; S 2.02 1.53 1.72; S -1.48 0.15 2.81; Ge 1.05 -2.65 -1.96; S 1.27 1.53 -3.00"}, "cell 2": {"from_its_crystal_eV": -1.15, "film's_bonds_changed": "none", "neighbours_Å": "S 2.67, S 2.70, S 2.87", "guest's_Bader_charge_e": 1.12, "cell's_moment_μB": 0, "atoms_within_3.6_Å_of_the_guest_xyz": "S -1.27 1.42 -1.86; S 2.15 0.90 -1.36; S 0.20 -1.70 -2.31; S -2.96 0.25 0.85; Ge 0.50 0.47 -3.32; S 1.93 -2.64 1.04; Ge -3.18 0.34 -1.31; S -0.34 3.36 1.03"}}}, "+2": {"mean_from_its_crystal_eV": {"r²SCAN": 0.87, "r²SCAN+rVV10": 0.78, "PBEsol": 0.51}, "mean_from_the_free_atom_eV": {"r²SCAN": -2.25, "r²SCAN+rVV10": -2.61, "PBEsol": -3.05, "HSE06": -2.13, "DD-PBE0": -2.13}, "r²SCAN_lowest_sites": {"cell 1": {"from_its_crystal_eV": 1.1, "charge_correction_in_that_eV": 0.7, "film's_bonds_changed": {"broken": {"Ge–S": 1}, "made": {"Ge–Ge": 1, "Ge–S": 1}}, "neighbours_Å": "S 2.66, S 2.75, S 2.88, S 3.00", "guest's_Bader_charge_e": 1.14, "cell's_moment_μB": 0, "atoms_within_3.6_Å_of_the_guest_xyz": "S -2.12 1.57 -0.28; S -1.52 -1.74 -1.48; S -1.48 -0.94 2.29; S 0.85 0.70 -2.79; S 0.32 2.13 2.21; Ge 0.01 -1.40 -3.05; S 3.31 0.79 0.70"}, "cell 2": {"from_its_crystal_eV": 0.65, "charge_correction_in_that_eV": 0.82, "film's_bonds_changed": {"made": {"Ge–S": 1}}, "neighbours_Å": "S 2.65, S 2.82, S 2.90, S 2.93", "guest's_Bader_charge_e": 1.17, "cell's_moment_μB": 0, "atoms_within_3.6_Å_of_the_guest_xyz": "S 0.16 -2.34 -1.22; S -0.91 1.27 -2.35; S -1.73 -1.54 1.76; S 2.68 0.45 -1.11; S 2.04 0.30 2.29; S -0.12 3.21 0.37"}}}, "+4": {"mean_from_its_crystal_eV": {"r²SCAN": 4.42, "r²SCAN+rVV10": 4.3, "PBEsol": 3.88}, "mean_from_the_free_atom_eV": {"r²SCAN": 1.29, "r²SCAN+rVV10": 0.91, "PBEsol": 0.31, "HSE06": 1.46, "DD-PBE0": 1.47}, "r²SCAN_lowest_sites": {"cell 1": {"from_its_crystal_eV": 4.43, "charge_correction_in_that_eV": 2.57, "film's_bonds_changed": {"made": {"Ge–S": 1}}, "neighbours_Å": "S 2.70, S 2.82, S 2.84", "guest's_Bader_charge_e": 1.15, "cell's_moment_μB": 0, "atoms_within_3.6_Å_of_the_guest_xyz": "S -0.15 1.79 -2.02; S -1.16 -2.01 -1.61; S 2.35 -1.09 -1.17; S 2.15 2.19 0.45; S 1.45 -0.68 2.80; Ge 0.65 3.45 -0.64"}, "cell 2": {"from_its_crystal_eV": 4.41, "charge_correction_in_that_eV": 3.35, "film's_bonds_changed": {"made": {"Ge–S": 1}}, "neighbours_Å": "S 2.80, S 2.86, S 2.92", "guest's_Bader_charge_e": 1.17, "cell's_moment_μB": 0, "atoms_within_3.6_Å_of_the_guest_xyz": "S 1.92 -1.88 -0.78; S 2.27 0.32 1.72; S -0.93 -1.30 2.44; S -1.23 -1.49 -2.36; S 2.06 1.55 -1.65; S -3.40 0.67 0.91; S -0.31 2.77 2.26"}}}}, "charges_with_no_value": {"+1": "In r²SCAN a hole lies in the film, or in a new bond between its anions, in most or all of the cells.", "+3": "In r²SCAN a hole lies in the film, or in a new bond between its anions, in most or all of the cells."}, "doubts": ["Some of these results are doubtful; see the notes after them."], "notes_on_the_results": {"doubts": ["No lower charge than the stablest was tried.", "At charge +2 in cell 1, the guest binds to or undoes a flaw of the cell's own (Ge with 2 bonds), which may hold some of the charge, and may be rarer in a real film.", "At charge +2 in cell 2, the guest binds to or undoes a flaw of the cell's own (Ge with 3 bonds), which may hold some of the charge, and may be rarer in a real film.", "At charge +4 in cell 1, the guest binds to or undoes a flaw of the cell's own (Ge with 2 bonds), which may hold some of the charge, and may be rarer in a real film.", "At charge +4 in cell 2, the guest binds to or undoes a flaw of the cell's own (Ge with 3 bonds), which may hold some of the charge, and may be rarer in a real film."]}, "run_times": ["the guest's starting places, by geometry alone, 2 runs: 7 to 13 s each on 4 vCPUs (AMD EPYC 9755).", "relaxations with a learned potential, and not DFT, 20 runs (103 atoms): 2 to 20 s each on one shared H100.", "relaxations at each charge, in r²SCAN at the searches' cutoff, in our DFT code, 2 runs (103 atoms): 100 to 106 s each on one H100.", "single points in r²SCAN, then r²SCAN+rVV10, then PBEsol, with the search for lower states, in our DFT code, 8 runs (102 to 103 atoms): 80 to 572 s each on 8 vCPUs (AMD EPYC, AMD EPYC 9755).", "single points in HSE06, then DD-PBE0, with the search for lower states, in our DFT code, 2 runs (102 atoms): 15 to 22 s each on one H200.", "single points in HSE06, then DD-PBE0, with the search for lower states, in our DFT code, 3 runs (103 atoms): 18 to 41 s each on one H100.", "relaxations of the film with the guest taken out, in r²SCAN at the searches' cutoff, in our DFT code, 2 runs (102 atoms): 513 to 521 s each on 4 vCPUs (AMD EPYC 9755).", "single points in r²SCAN, with the search for lower states, in our DFT code, 2 runs (102 atoms): 86 to 102 s each on 8 vCPUs (AMD EPYC 9755).", "single points in HSE06, then DD-PBE0, with the search for lower states, in our DFT code, 3 runs (103 atoms): 1,530 to 1,726 s each on 16 vCPUs (AMD EPYC 9755, Intel Xeon Platinum 8488C).", "the free atom in r²SCAN, in our DFT code (1 atoms): 185 s on 8 vCPUs (AMD EPYC).", "the free atom in r²SCAN+rVV10, in our DFT code (1 atoms): 380 s on 8 vCPUs (AMD EPYC).", "the free atom in PBEsol, in our DFT code (1 atoms): 100 s on 8 vCPUs (AMD EPYC).", "the free atom in HSE06, in our DFT code (1 atoms): 107 s on 8 vCPUs (AMD EPYC).", "the free atom in DD-PBE0, in our DFT code (1 atoms): 369 s on 8 vCPUs (Intel Xeon).", "the guest's own crystal, relaxed in r²SCAN, in our DFT code (4 atoms): 27 s on 8 vCPUs (AMD EPYC).", "the guest's own crystal, relaxed in r²SCAN+rVV10, in our DFT code (4 atoms): 42 s on 8 vCPUs (AMD EPYC).", "the guest's own crystal, relaxed in PBEsol, in our DFT code (4 atoms): 17 s on 8 vCPUs (AMD EPYC)."]}